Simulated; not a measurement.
{"formula": "BaSr3Mo4O12", "space_group": "P4/nmm", "property": "Bader charges", "method": {"name": "r²SCAN+U (U = 2.7 eV on Mo), with Bader's analysis of the density", "program": "our DFT code", "known_error": "In our tests on over 100 crystals, our DFT code's and VASP's mean charges of an element differed by 0.01 e in the median, and by about 0.3 e at most, in perchlorates, where our DFT code's match a calculation with all the electrons."}, "notes": ["Sites are numbered by element in the order of the structure's list, and are given only where an element's atoms differ by 0.05 e or more.", "A Bader charge is not an oxidation state: in a salt it's usually smaller, and in an alloy it also counts how the atoms share the space.", "Our own script averages the atoms' charges, and gives any maximum of the density on a bond between two like atoms of a non-metal or metalloid to those atoms.", "The remaining notes are on the crystal's structure and ground state.", "The gap in r²SCAN+U may be too narrow, but a U on Mo or W can also open a gap in a crystal that is really a metal.", "r²SCAN+U can choose the wrong magnetic order, or give one to a crystal that really has none.", "With a U, an order of the d orbitals can distort a crystal far more than it really does."], "caution": "The crystal's structure or ground state is in some doubt; see the notes after the results.", "values": {"mean_charges_e": {"Ba": 1.58, "Sr": 1.65, "Mo": 2.32, "O": -1.32}, "charges_of_unlike_sites_e": {"Mo1": 2.04, "Mo2": 2.59, "Mo3": 2.08, "Mo4": 2.56, "O1": -1.26, "O2": -1.29, "O3": -1.26, "O4": -1.3, "O5": -1.34, "O6": -1.33}, "mean_basin_volumes_Å3": {"Ba": 21.2, "Sr": 16.4, "Mo": 10.2, "O": 12.7}}, "structure": {"origin_choice": 2, "cell": {"a": 5.766, "c": 15.84}, "sites": [["Ba", "2a", 0.75, 0.25, 0], ["Sr", "2b", 0.75, 0.25, 0.5], ["Sr", "4f", 0.75, 0.25, 0.2512], ["Mo", "2c", 0.25, 0.25, 0.1279], ["Mo", "2c", 0.25, 0.25, 0.3755], ["Mo", "2c", 0.25, 0.25, 0.6251], ["Mo", "2c", 0.25, 0.25, 0.8714], ["O", "2c", 0.25, 0.25, 0.2561], ["O", "2c", 0.25, 0.25, 0.4953], ["O", "2c", 0.25, 0.25, 0.7523], ["O", "2c", 0.25, 0.25, 0.9936], ["O", "8j", 0.0046, 0.0046, 0.376], ["O", "8j", 0.0048, 0.0048, 0.8695]], "relaxed_in": "r²SCAN+U (U = 2.7 eV on Mo)", "starting_structure": "a guess, made by putting other elements into another crystal's structure, and relaxing or resizing it with learned potentials"}, "ground_state": {"method": "r²SCAN+U", "program": "our DFT code", "energy_above_hull_meV_per_atom": 21, "magnetic_order": "ferrimagnetic"}, "notes_on_the_results": {"notes": ["The remaining notes are on the crystal's structure and ground state.", "The crystal's relaxation began in space group P4/mmm with 20 atoms in the primitive cell, and didn't keep that symmetry.", "The pattern of the opposed spins is in doubt, since the order that was lowest in rougher runs seems to lack a change of structure by which the ground state gained.", "Against the structure on which the magnetic orders were first compared, the lowest one's relaxation shifts atoms by up to 0.12 Å."]}, "run_times": {"this_property": ["Our DFT code, r²SCAN+U single point with Bader charges (40 atoms, 100 k-points, spin-polarised): 85 s on 16 vCPUs (AMD EPYC)."]}}